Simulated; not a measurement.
{"formula": "UNi2SiC", "space_group": "Cmcm", "property": "orbital make-up of the electronic states", "method": {"name": "r²SCAN, with Löwdin's projections of the states", "program": "our DFT code", "known_error": "In our tests on 61 crystals, our DFT code and VASP agreed within 0.05 eV on a centre and 1 point on a share nine times in ten, but another choice of orbitals often changes a share by 10 to 60% of itself, and typically moves a centre by 0.1 eV, or by 0.3 for an early metal's d and 0.7 for a metal's p."}, "notes": ["Our DFT code projects the states on free atoms' orbitals, made orthogonal by Löwdin's method, and our own script averages over energy, so counts and shares are approximate.", "A shell's centre is the mean energy of the middle 80% of its filled states, over all its element's atoms, and its marks are the means around their 10% and 90% points. Its count includes its share of the bonds, so a formally empty shell has one too.", "Energies are from the Fermi level, and states are counted down to −12 eV, or −17 for U 6d, Si 3p and C 2p. A shell may have gaps between its marks, so its centre is a mean and needn't be a level. Weight in a distant band can pull a mark far out, and the centre too.", "In reality the 5f states of U are much changed by spin–orbit coupling and by correlation, which are left out, so their figures are only a rough guide.", "Densities of states are of both spins, and are converged to about 5%, except beside narrow peaks and in dips. Those at the Fermi level are averaged over about 0.1 eV, so beside a steep edge they take in its tail.", "The rest of the states lies in shells that aren't named, such as most elements' outer s, or in no orbital, as between the atoms. Most metals' empty p shells aren't projected on, so their neighbours' counts and shares take in part of that weight.", "The d shell of U is wide enough to take in part of the neighbours' states, so its weight in the filled states and at the Fermi level can be too high.", "The remaining notes are on the crystal's structure and ground state.", "A partly filled 5f shell has several states in r²SCAN, and a calculation can end in one that is up to 0.1 eV per atom above the lowest, with another gap and another ranking of the magnetic orders. In our tests, r²SCAN's volumes for metals with moments on uranium ran from 4% too small to 7% too large. In our tests against measurement, r²SCAN bound uranium's carbides too weakly, by 0.05 to 0.3 eV per atom, and most where they have least carbon.", "DFT can miss strong correlation in the 5f bands of uranium, so the real states at the Fermi level may be quite different.", "r²SCAN can give a metal moments that are too large, or that the real one lacks, and can choose the wrong order."], "caution": "The crystal's structure or ground state is in some doubt; see the notes after the results.", "structure": {"cell": {"a": 3.548, "b": 11.004, "c": 6.709}, "sites": [["U", "4c", 0, 0.467, 0.25], ["Ni", "8f", 0, 0.1721, 0.0564], ["Si", "4c", 0, 0.7351, 0.25], ["C", "4a", 0, 0, 0]], "relaxed_in": "r²SCAN", "starting_structure": "a guess, made by putting other elements into another crystal's structure, and relaxing or resizing it with learned potentials"}, "values": {"filled_shells": {"U 6d": {"electrons_per_atom": 2.9, "centre_eV": null, "lower_mark_eV": null, "upper_mark_eV": -0.6}, "U 5f": {"electrons_per_atom": 2.8, "centre_eV": -0.89, "lower_mark_eV": -3.5, "upper_mark_eV": -0.2}, "Ni 3d": {"electrons_per_atom": 8.8, "centre_eV": -2.51, "lower_mark_eV": -4.3, "upper_mark_eV": -0.9}, "Si 3p": {"electrons_per_atom": 2.9, "centre_eV": -3.83, "lower_mark_eV": -6.0, "upper_mark_eV": -1.1}, "C 2p": {"electrons_per_atom": 3.1, "centre_eV": -3.3, "lower_mark_eV": -5.3, "upper_mark_eV": -0.7}}, "states_at_the_fermi_level_per_eV_per_atom": 0.73, "mean_states_per_eV_per_atom_in_ranges_from_the_fermi_level": {"−1.5 to 0 eV": 1.0, "−0.3 to 0 eV": 0.84, "0 to 0.3 eV": 0.55, "0 to 1.5 eV": 1.0}, "shares_at_the_fermi_level_percent": {"U 5f": 42, "Ni 3d": 25, "U 6d": 18, "Si 3p": 6, "C 2p": 6, "the rest": 3}, "states_at_the_fermi_level_per_eV_per_atom_of_its_element": {"U 6d": 0.66, "U 5f": 1.52, "Ni 3d": 0.45, "Si 3p": 0.23, "C 2p": 0.2}}, "ground_state": {"method": "r²SCAN", "program": "our DFT code", "energy_above_hull_meV_per_atom": 3, "magnetic_order": "antiferromagnetic"}, "notes_on_the_results": {"notes": ["Part of U 6d lies far down, among the s bands, which pull its lower mark down to −10.1 eV, and can pull its centre too, which comes out at −3.94 eV, so neither is given as a value.", "Within 1.5 eV of the Fermi level the density of states, per eV and atom and averaged over about 0.1 eV, is highest (1.67) at +1.30 eV. Within 1.5 eV of the Fermi level it is lowest (0.53) at +0.15 eV.", "The remaining notes are on the crystal's structure and ground state.", "The ground state's moments on uranium are the spins alone, without the orbital moments that spin–orbit coupling brings. The real moments on uranium, and their order, may be quite different, and in many such metals they vanish."]}, "run_times": {"this_property": ["Our DFT code, r²SCAN single point with density of states (20 atoms, 252 k-points, 1,200-point k-mesh for the density of states, spin-polarised): 1.8 min on 16 vCPUs (AMD EPYC)."]}}